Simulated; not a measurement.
{"series": "Protons in whole cells of amorphous In–Si oxides", "what_changes": "Si's share of the cations, with the O that keeps every cation fully oxidised, and the cells' size and rate of cooling where the members' names differ in them. Size alone can do as much as a cation, since In-rich cells of 60 metal atoms quenched 2 to 3% denser than those of 72. Films of In, Ga and Zn alone, but for In₂O₃ in its smaller cells, were quenched by another version of the learned potential", "about": "These values are gathered from the members' own records, and the series may have further members that aren't given here. A pair of members is compared in the methods that have both. The methods disagree on it if two put it in opposite orders, each by more than any stated margin, and it's otherwise too close to tell if one is within that margin. Signs are counted likewise. A percentage is null where the mean size is within the margin. Agreement between methods doesn't show that they're right.", "quantities": [{"quantity": "the mean over cells of the level (+1/−1) between a cell's lowest forms, with H⁻ alone at −1, from the conduction edge, in eV", "methods_and_checks": ["Plane-wave PAW DFT, in periodic amorphous cells of 52 to 72 metal atoms that a learned potential quenched and r²SCAN relaxed. r²SCAN found the structures, and the hybrids are single points there. DD-PBE0 has 1/ε∞ of exact exchange, and HISS is a double range-separated hybrid. \"HSE06, relaxed\" is no single point, but has each structure converged again in HSE06. The hybrids ran only at each cell's weightiest sites and saddles, of which there are mostly 10 to 25. The film wasn't annealed about the proton. At −1, H may be H⁻ on metal, or a hydroxyl beside two electrons that metals trap, which in In–Ga–Zn oxides is usually the lower. The methods share their cells, so they can agree on a difference that is only the cells' scatter, and the margin is only about one standard error of a difference. A formation energy has the Fermi level at the same method's conduction edge, with the atoms at rest, counts O from ½O₂ and H from ½H₂, and has Kumagai and Oba's correction for a charge's images, as the mean over the cell's converged structures at that charge. The level is the Fermi level at which the lowest forms that were found at the two charges tie, wherever they lie in the cell. It's counted from that edge, so one in the gap is negative. Nothing that this method gives for defects in this film has been checked against measurements. Against six measured amorphous oxides with Sn or Mg, HSE06's gaps were on average 31% too narrow, and HISS's and DD-PBE0's 12 and 15% off (root mean squares). What follows is of the same method in oxides of In, Ga and Zn alone. We found no measured thermodynamic level or formation energy of this defect in an amorphous film, so those and their trends with composition are unchecked. r²SCAN and HSE06 make H a shallow donor in crystalline ZnO, In₂O₃ and β-Ga₂O₃, as H or muonium is observed to be, while DD-PBE0 and HISS put its (+1/−1) level 0.3 eV under β-Ga₂O₃'s conduction edge. In dense amorphous InGaZnO₄ each method makes the lowest H⁺ stabler than the lowest H⁻ up to the conduction edge, in all eight cells, and in HSE06 no neutral atom was stable at any of 58 sites, as measured carriers and muons imply. A hydroxyl beside two trapped electrons, which was searched after that check, is stabler than the cell's lowest H⁺ at the edge in one of them in DD-PBE0 and HISS, and in none in r²SCAN or HSE06. With no bar set, H⁻'s filled level there (at the 50 or so sites where it stood out from the valence band) was on average 27% shallower in HSE06 than a measured state that grows with H but may be OH's, and 3 to 6% deeper in HISS and DD-PBE0. Five of hydrogen's harmonic wavenumbers in crystalline ZnO and In₂O₃ were 5.3% from measured ones in r²SCAN (root mean square, with the stretches' anharmonicity taken out), which just misses our bar of 5%. HSE06's gap of amorphous InGaZnO₄ is 21% under measured ones, and DD-PBE0's and HISS's are 8 to 9% over."], "members": [{"member": "In₂O₃, in cells of 150 atoms, cooled at 30 K/ps", "note": "6 cells have it, and the standard error is about 0.03.", "r²SCAN": 1.61, "HSE06": 1.52, "DD-PBE0": 1.26, "HISS": 1.13, "HSE06, relaxed": 1.48}, {"member": "In:Si = 14:1, in cells of 152 atoms, cooled at 30 K/ps", "note": "6 cells have it, and the standard error is about 0.07.", "r²SCAN": 1.47, "HSE06": 1.35, "DD-PBE0": 1.03, "HISS": 0.98, "HSE06, relaxed": 1.31}, {"member": "In:Si = 5:1, in cells of 155 atoms, cooled at 30 K/ps", "note": "6 cells have it, and the standard error is about 0.06.", "r²SCAN": 1.12, "HSE06": 1.01, "DD-PBE0": 0.61, "HISS": 0.66, "HSE06, relaxed": 0.97}], "agreement": {"margin": 0.09, "all methods": {"on_each_member's_sign": {"agree": 3, "disagree": 0}, "on_each_pair's_order": {"agree": 3, "disagree": 0}}, "HSE06 against r²SCAN": {"on_each_member's_sign": {"agree": 3, "disagree": 0}, "on_each_pair's_order": {"agree": 3, "disagree": 0}, "mean_difference": -0.107, "mean_absolute_difference_as_percent_of_the_mean_size": 7.6, "mean_absolute_difference_in_changes_between_members_as_percent_of_their_mean_size": 6.1}, "DD-PBE0 against r²SCAN": {"on_each_member's_sign": {"agree": 3, "disagree": 0}, "on_each_pair's_order": {"agree": 3, "disagree": 0}, "mean_difference": -0.433, "mean_absolute_difference_as_percent_of_the_mean_size": 31.0, "mean_absolute_difference_in_changes_between_members_as_percent_of_their_mean_size": 32.7}, "HISS against r²SCAN": {"on_each_member's_sign": {"agree": 3, "disagree": 0}, "on_each_pair's_order": {"agree": 3, "disagree": 0}, "mean_difference": -0.477, "mean_absolute_difference_as_percent_of_the_mean_size": 34.0, "mean_absolute_difference_in_changes_between_members_as_percent_of_their_mean_size": 6.1}, "HSE06, relaxed against r²SCAN": {"on_each_member's_sign": {"agree": 3, "disagree": 0}, "on_each_pair's_order": {"agree": 3, "disagree": 0}, "mean_difference": -0.147, "mean_absolute_difference_as_percent_of_the_mean_size": 10.5, "mean_absolute_difference_in_changes_between_members_as_percent_of_their_mean_size": 6.1}}}, {"quantity": "the mean over cells of the level (+1/−1) between a cell's lowest forms, with the lower of H⁻ and a hydroxyl beside two trapped electrons, from the conduction edge, in eV", "methods_and_checks": ["Plane-wave PAW DFT, in periodic amorphous cells of 52 to 72 metal atoms that a learned potential quenched and r²SCAN relaxed. r²SCAN found the structures, and the hybrids are single points there. DD-PBE0 has 1/ε∞ of exact exchange, and HISS is a double range-separated hybrid. \"HSE06, relaxed\" is no single point, but has each structure converged again in HSE06. The hybrids ran only at each cell's weightiest sites and saddles, of which there are mostly 10 to 25. The film wasn't annealed about the proton. At −1, H may be H⁻ on metal, or a hydroxyl beside two electrons that metals trap, which in In–Ga–Zn oxides is usually the lower. The methods share their cells, so they can agree on a difference that is only the cells' scatter, and the margin is only about one standard error of a difference. A formation energy has the Fermi level at the same method's conduction edge, with the atoms at rest, counts O from ½O₂ and H from ½H₂, and has Kumagai and Oba's correction for a charge's images, as the mean over the cell's converged structures at that charge. The level is the Fermi level at which the lowest forms that were found at the two charges tie, wherever they lie in the cell. It's counted from that edge, so one in the gap is negative. At −1, H was also searched throughout the cell as a hydroxyl beside two electrons that metals trap, mostly by drawing two metals together as the O between them made way, or by making room for a lone pair on any Sn, Sb or Ge. That search was at (¼, ¼, ¼), and passed over any form whose undoing left the glass itself lower. Each such form has its own correction for images. It had no hops, so how fast it arises is unknown. Nothing that this method gives for defects in this film has been checked against measurements. Against six measured amorphous oxides with Sn or Mg, HSE06's gaps were on average 31% too narrow, and HISS's and DD-PBE0's 12 and 15% off (root mean squares). What follows is of the same method in oxides of In, Ga and Zn alone. We found no measured thermodynamic level or formation energy of this defect in an amorphous film, so those and their trends with composition are unchecked. r²SCAN and HSE06 make H a shallow donor in crystalline ZnO, In₂O₃ and β-Ga₂O₃, as H or muonium is observed to be, while DD-PBE0 and HISS put its (+1/−1) level 0.3 eV under β-Ga₂O₃'s conduction edge. In dense amorphous InGaZnO₄ each method makes the lowest H⁺ stabler than the lowest H⁻ up to the conduction edge, in all eight cells, and in HSE06 no neutral atom was stable at any of 58 sites, as measured carriers and muons imply. A hydroxyl beside two trapped electrons, which was searched after that check, is stabler than the cell's lowest H⁺ at the edge in one of them in DD-PBE0 and HISS, and in none in r²SCAN or HSE06. With no bar set, H⁻'s filled level there (at the 50 or so sites where it stood out from the valence band) was on average 27% shallower in HSE06 than a measured state that grows with H but may be OH's, and 3 to 6% deeper in HISS and DD-PBE0. Five of hydrogen's harmonic wavenumbers in crystalline ZnO and In₂O₃ were 5.3% from measured ones in r²SCAN (root mean square, with the stretches' anharmonicity taken out), which just misses our bar of 5%. HSE06's gap of amorphous InGaZnO₄ is 21% under measured ones, and DD-PBE0's and HISS's are 8 to 9% over."], "members": [{"member": "In₂O₃, in cells of 150 atoms, cooled at 30 K/ps", "note": "6 cells have it, and the standard error is about 0.11. In 6 of those cells it rests on a trap that is shallow in r²SCAN, and half or more of such forms ionised in a larger cell of an In–Ga–Zn oxide.", "r²SCAN": 1.33, "HSE06": 1.19, "DD-PBE0": 0.93, "HISS": 0.85, "HSE06, relaxed": 1.13}, {"member": "In:Si = 14:1, in cells of 152 atoms, cooled at 30 K/ps", "note": "6 cells have it, and the standard error is about 0.06. In 5 of those cells it rests on a trap that is shallow in r²SCAN, and half or more of such forms ionised in a larger cell of an In–Ga–Zn oxide.", "r²SCAN": 1.11, "HSE06": 1.0, "DD-PBE0": 0.7, "HISS": 0.72, "HSE06, relaxed": 0.96}, {"member": "In:Si = 5:1, in cells of 155 atoms, cooled at 30 K/ps", "note": "6 cells have it, and the standard error is about 0.04. In 2 of those cells it rests on a trap that is shallow in r²SCAN, and half or more of such forms ionised in a larger cell of an In–Ga–Zn oxide.", "r²SCAN": 0.72, "HSE06": 0.56, "DD-PBE0": 0.19, "HISS": 0.29, "HSE06, relaxed": 0.53}], "agreement": {"margin": 0.16, "all methods": {"on_each_member's_sign": {"agree": 3, "disagree": 0}, "on_each_pair's_order": {"agree": 2, "disagree": 0, "too_close_to_tell": 1}}, "HSE06 against r²SCAN": {"on_each_member's_sign": {"agree": 3, "disagree": 0}, "on_each_pair's_order": {"agree": 3, "disagree": 0}, "mean_difference": -0.137, "mean_absolute_difference_as_percent_of_the_mean_size": 13.0, "mean_absolute_difference_in_changes_between_members_as_percent_of_their_mean_size": 8.2}, "DD-PBE0 against r²SCAN": {"on_each_member's_sign": {"agree": 3, "disagree": 0}, "on_each_pair's_order": {"agree": 3, "disagree": 0}, "mean_difference": -0.447, "mean_absolute_difference_as_percent_of_the_mean_size": 42.4, "mean_absolute_difference_in_changes_between_members_as_percent_of_their_mean_size": 21.3}, "HISS against r²SCAN": {"on_each_member's_sign": {"agree": 3, "disagree": 0}, "on_each_pair's_order": {"agree": 2, "disagree": 0, "too_close_to_tell": 1}, "mean_difference": -0.433, "mean_absolute_difference_as_percent_of_the_mean_size": 41.1, "mean_absolute_difference_in_changes_between_members_as_percent_of_their_mean_size": 14.8}, "HSE06, relaxed against r²SCAN": {"on_each_member's_sign": {"agree": 3, "disagree": 0}, "on_each_pair's_order": {"agree": 3, "disagree": 0}, "mean_difference": -0.18, "mean_absolute_difference_as_percent_of_the_mean_size": 17.1, "mean_absolute_difference_in_changes_between_members_as_percent_of_their_mean_size": 8.2}}}, {"quantity": "the mean over cells of a cell's lowest formation energy at charge +1, with the Fermi level at the conduction edge, in eV", "methods_and_checks": ["Plane-wave PAW DFT, in periodic amorphous cells of 52 to 72 metal atoms that a learned potential quenched and r²SCAN relaxed. r²SCAN found the structures, and the hybrids are single points there. DD-PBE0 has 1/ε∞ of exact exchange, and HISS is a double range-separated hybrid. \"HSE06, relaxed\" is no single point, but has each structure converged again in HSE06. The hybrids ran only at each cell's weightiest sites and saddles, of which there are mostly 10 to 25. The film wasn't annealed about the proton. At −1, H may be H⁻ on metal, or a hydroxyl beside two electrons that metals trap, which in In–Ga–Zn oxides is usually the lower. The methods share their cells, so they can agree on a difference that is only the cells' scatter, and the margin is only about one standard error of a difference. A formation energy has the Fermi level at the same method's conduction edge, with the atoms at rest, counts O from ½O₂ and H from ½H₂, and has Kumagai and Oba's correction for a charge's images, as the mean over the cell's converged structures at that charge. The level is the Fermi level at which the lowest forms that were found at the two charges tie, wherever they lie in the cell. It's counted from that edge, so one in the gap is negative. Nothing that this method gives for defects in this film has been checked against measurements. Against six measured amorphous oxides with Sn or Mg, HSE06's gaps were on average 31% too narrow, and HISS's and DD-PBE0's 12 and 15% off (root mean squares). What follows is of the same method in oxides of In, Ga and Zn alone. We found no measured thermodynamic level or formation energy of this defect in an amorphous film, so those and their trends with composition are unchecked. r²SCAN and HSE06 make H a shallow donor in crystalline ZnO, In₂O₃ and β-Ga₂O₃, as H or muonium is observed to be, while DD-PBE0 and HISS put its (+1/−1) level 0.3 eV under β-Ga₂O₃'s conduction edge. In dense amorphous InGaZnO₄ each method makes the lowest H⁺ stabler than the lowest H⁻ up to the conduction edge, in all eight cells, and in HSE06 no neutral atom was stable at any of 58 sites, as measured carriers and muons imply. A hydroxyl beside two trapped electrons, which was searched after that check, is stabler than the cell's lowest H⁺ at the edge in one of them in DD-PBE0 and HISS, and in none in r²SCAN or HSE06. With no bar set, H⁻'s filled level there (at the 50 or so sites where it stood out from the valence band) was on average 27% shallower in HSE06 than a measured state that grows with H but may be OH's, and 3 to 6% deeper in HISS and DD-PBE0. Five of hydrogen's harmonic wavenumbers in crystalline ZnO and In₂O₃ were 5.3% from measured ones in r²SCAN (root mean square, with the stretches' anharmonicity taken out), which just misses our bar of 5%. HSE06's gap of amorphous InGaZnO₄ is 21% under measured ones, and DD-PBE0's and HISS's are 8 to 9% over."], "members": [{"member": "In₂O₃, in cells of 150 atoms, cooled at 30 K/ps", "note": "6 cells have it, and the standard error is about 0.04.", "r²SCAN": -1.79, "HSE06": -1.73, "DD-PBE0": -1.47, "HISS": -1.43, "HSE06, relaxed": -1.69}, {"member": "In:Si = 14:1, in cells of 152 atoms, cooled at 30 K/ps", "note": "6 cells have it, and the standard error is about 0.06.", "r²SCAN": -1.64, "HSE06": -1.54, "DD-PBE0": -1.23, "HISS": -1.26, "HSE06, relaxed": -1.5}, {"member": "In:Si = 5:1, in cells of 155 atoms, cooled at 30 K/ps", "note": "6 cells have it, and the standard error is about 0.06.", "r²SCAN": -1.44, "HSE06": -1.34, "DD-PBE0": -0.96, "HISS": -1.06, "HSE06, relaxed": -1.3}], "agreement": {"margin": 0.09, "all methods": {"on_each_member's_sign": {"agree": 3, "disagree": 0}, "on_each_pair's_order": {"agree": 3, "disagree": 0}}, "HSE06 against r²SCAN": {"on_each_member's_sign": {"agree": 3, "disagree": 0}, "on_each_pair's_order": {"agree": 3, "disagree": 0}, "mean_difference": 0.0867, "mean_absolute_difference_as_percent_of_the_mean_size": 5.3, "mean_absolute_difference_in_changes_between_members_as_percent_of_their_mean_size": 11.4}, "DD-PBE0 against r²SCAN": {"on_each_member's_sign": {"agree": 3, "disagree": 0}, "on_each_pair's_order": {"agree": 3, "disagree": 0}, "mean_difference": 0.403, "mean_absolute_difference_as_percent_of_the_mean_size": 24.8, "mean_absolute_difference_in_changes_between_members_as_percent_of_their_mean_size": 45.7}, "HISS against r²SCAN": {"on_each_member's_sign": {"agree": 3, "disagree": 0}, "on_each_pair's_order": {"agree": 3, "disagree": 0}, "mean_difference": 0.373, "mean_absolute_difference_as_percent_of_the_mean_size": 23.0, "mean_absolute_difference_in_changes_between_members_as_percent_of_their_mean_size": 5.7}, "HSE06, relaxed against r²SCAN": {"on_each_member's_sign": {"agree": 3, "disagree": 0}, "on_each_pair's_order": {"agree": 3, "disagree": 0}, "mean_difference": 0.127, "mean_absolute_difference_as_percent_of_the_mean_size": 7.8, "mean_absolute_difference_in_changes_between_members_as_percent_of_their_mean_size": 11.4}}}, {"quantity": "the mean over cells of a cell's lowest formation energy at charge −1 as H⁻, with the Fermi level at the conduction edge, in eV", "methods_and_checks": ["Plane-wave PAW DFT, in periodic amorphous cells of 52 to 72 metal atoms that a learned potential quenched and r²SCAN relaxed. r²SCAN found the structures, and the hybrids are single points there. DD-PBE0 has 1/ε∞ of exact exchange, and HISS is a double range-separated hybrid. \"HSE06, relaxed\" is no single point, but has each structure converged again in HSE06. The hybrids ran only at each cell's weightiest sites and saddles, of which there are mostly 10 to 25. The film wasn't annealed about the proton. At −1, H may be H⁻ on metal, or a hydroxyl beside two electrons that metals trap, which in In–Ga–Zn oxides is usually the lower. The methods share their cells, so they can agree on a difference that is only the cells' scatter, and the margin is only about one standard error of a difference. A formation energy has the Fermi level at the same method's conduction edge, with the atoms at rest, counts O from ½O₂ and H from ½H₂, and has Kumagai and Oba's correction for a charge's images, as the mean over the cell's converged structures at that charge. The level is the Fermi level at which the lowest forms that were found at the two charges tie, wherever they lie in the cell. It's counted from that edge, so one in the gap is negative. Nothing that this method gives for defects in this film has been checked against measurements. Against six measured amorphous oxides with Sn or Mg, HSE06's gaps were on average 31% too narrow, and HISS's and DD-PBE0's 12 and 15% off (root mean squares). What follows is of the same method in oxides of In, Ga and Zn alone. We found no measured thermodynamic level or formation energy of this defect in an amorphous film, so those and their trends with composition are unchecked. r²SCAN and HSE06 make H a shallow donor in crystalline ZnO, In₂O₃ and β-Ga₂O₃, as H or muonium is observed to be, while DD-PBE0 and HISS put its (+1/−1) level 0.3 eV under β-Ga₂O₃'s conduction edge. In dense amorphous InGaZnO₄ each method makes the lowest H⁺ stabler than the lowest H⁻ up to the conduction edge, in all eight cells, and in HSE06 no neutral atom was stable at any of 58 sites, as measured carriers and muons imply. A hydroxyl beside two trapped electrons, which was searched after that check, is stabler than the cell's lowest H⁺ at the edge in one of them in DD-PBE0 and HISS, and in none in r²SCAN or HSE06. With no bar set, H⁻'s filled level there (at the 50 or so sites where it stood out from the valence band) was on average 27% shallower in HSE06 than a measured state that grows with H but may be OH's, and 3 to 6% deeper in HISS and DD-PBE0. Five of hydrogen's harmonic wavenumbers in crystalline ZnO and In₂O₃ were 5.3% from measured ones in r²SCAN (root mean square, with the stretches' anharmonicity taken out), which just misses our bar of 5%. HSE06's gap of amorphous InGaZnO₄ is 21% under measured ones, and DD-PBE0's and HISS's are 8 to 9% over."], "members": [{"member": "In₂O₃, in cells of 150 atoms, cooled at 30 K/ps", "note": "6 cells have it, and the standard error is about 0.10.", "r²SCAN": 1.42, "HSE06": 1.31, "DD-PBE0": 1.05, "HISS": 0.83, "HSE06, relaxed": 1.26}, {"member": "In:Si = 14:1, in cells of 152 atoms, cooled at 30 K/ps", "note": "6 cells have it, and the standard error is about 0.13.", "r²SCAN": 1.3, "HSE06": 1.16, "DD-PBE0": 0.84, "HISS": 0.7, "HSE06, relaxed": 1.11}, {"member": "In:Si = 5:1, in cells of 155 atoms, cooled at 30 K/ps", "note": "6 cells have it, and the standard error is about 0.13.", "r²SCAN": 0.81, "HSE06": 0.67, "DD-PBE0": 0.26, "HISS": 0.25, "HSE06, relaxed": 0.63}], "agreement": {"margin": 0.19, "all methods": {"on_each_member's_sign": {"agree": 3, "disagree": 0}, "on_each_pair's_order": {"agree": 2, "disagree": 0, "too_close_to_tell": 1}}, "HSE06 against r²SCAN": {"on_each_member's_sign": {"agree": 3, "disagree": 0}, "on_each_pair's_order": {"agree": 2, "disagree": 0, "too_close_to_tell": 1}, "mean_difference": -0.13, "mean_absolute_difference_as_percent_of_the_mean_size": 11.0, "mean_absolute_difference_in_changes_between_members_as_percent_of_their_mean_size": 4.9}, "DD-PBE0 against r²SCAN": {"on_each_member's_sign": {"agree": 3, "disagree": 0}, "on_each_pair's_order": {"agree": 2, "disagree": 0, "too_close_to_tell": 1}, "mean_difference": -0.46, "mean_absolute_difference_as_percent_of_the_mean_size": 39.1, "mean_absolute_difference_in_changes_between_members_as_percent_of_their_mean_size": 29.5}, "HISS against r²SCAN": {"on_each_member's_sign": {"agree": 3, "disagree": 0}, "on_each_pair's_order": {"agree": 2, "disagree": 0, "too_close_to_tell": 1}, "mean_difference": -0.583, "mean_absolute_difference_as_percent_of_the_mean_size": 49.6, "mean_absolute_difference_in_changes_between_members_as_percent_of_their_mean_size": 6.6}, "HSE06, relaxed against r²SCAN": {"on_each_member's_sign": {"agree": 3, "disagree": 0}, "on_each_pair's_order": {"agree": 2, "disagree": 0, "too_close_to_tell": 1}, "mean_difference": -0.177, "mean_absolute_difference_as_percent_of_the_mean_size": 15.0, "mean_absolute_difference_in_changes_between_members_as_percent_of_their_mean_size": 4.9}}}, {"quantity": "the mean over cells of the long-range barrier at charge +1, in eV", "methods_and_checks": ["Plane-wave PAW DFT, in periodic amorphous cells of 52 to 72 metal atoms that a learned potential quenched and r²SCAN relaxed. r²SCAN found the structures, and the hybrids are single points there. DD-PBE0 has 1/ε∞ of exact exchange, and HISS is a double range-separated hybrid. \"HSE06, relaxed\" is no single point, but has each structure converged again in HSE06. The hybrids ran only at each cell's weightiest sites and saddles, of which there are mostly 10 to 25. The film wasn't annealed about the proton. At −1, H may be H⁻ on metal, or a hydroxyl beside two electrons that metals trap, which in In–Ga–Zn oxides is usually the lower. The methods share their cells, so they can agree on a difference that is only the cells' scatter, and the margin is only about one standard error of a difference. D is the diffusivity of one defect of charge +1 on a cell's network of hops, and the barrier is that of the lowest way across it. D at the edge is for the Fermi level at the conduction edge, if the proton freely becomes the cell's lowest hydride or, where that was searched, its lowest hydroxyl beside two trapped electrons, which are assumed not to move. It counts H's own three modes in each. A hydride can in fact hop, which may raise it by several decades where the (+1/−1) level is in the gap, while a lower form at −1 would lower it. Nothing that this method gives for defects in this film has been checked against measurements. Against six measured amorphous oxides with Sn or Mg, HSE06's gaps were on average 31% too narrow, and HISS's and DD-PBE0's 12 and 15% off (root mean squares). What follows is of the same method in oxides of In, Ga and Zn alone. For H⁺ in crystalline In₂O₃, HSE06's diffusivity at 450 °C was 6 times the measured one, within our bar of 30 times, but its activation energy was 44% (0.21 eV) too high, which misses our bar of 25%. In amorphous InGaZnO₄, HSE06's diffusivity (a geometric mean of eight cells) was off from four measured ones by a factor of 12 (from the logarithms' root mean square), within the bar of 30, being about 12 times too low at 100 °C and 19 times too high at 400. Its activation energy was 54% (0.44 eV) over the slope through those four, which misses the bar of 25%, and the other methods' were 46 to 68% over. The search was widened after the first comparison, in which HSE06 had a factor of 14 and 61%. The four are from one study, by way of a later paper's figure, of films rich in H whose ratio we took to be 1:1:1, and don't lie on one line: deuterium's slope up to 200 °C is 0.89 eV, and H's from 300 °C is 1.29. In crystalline ZnO, where we set no bar as measured slopes disagree, HSE06's diffusivity at 300 °C was about 85 times two measured ones, which traps may lower. Models of films' anneals and transistors' drift that were built on like calculations have missed their tests against measurements."], "members": [{"member": "In₂O₃, in cells of 150 atoms, cooled at 30 K/ps", "note": "6 cells have it, and the standard error is about 0.04.", "r²SCAN": 1.33, "HSE06": 1.36, "DD-PBE0": 1.35, "HISS": 1.4, "HSE06, relaxed": 1.35}, {"member": "In:Si = 14:1, in cells of 152 atoms, cooled at 30 K/ps", "note": "6 cells have it, and the standard error is about 0.05.", "r²SCAN": 1.28, "HSE06": 1.28, "DD-PBE0": 1.29, "HISS": 1.4, "HSE06, relaxed": 1.29}, {"member": "In:Si = 5:1, in cells of 155 atoms, cooled at 30 K/ps", "note": "6 cells have it, and the standard error is about 0.07.", "r²SCAN": 1.36, "HSE06": 1.38, "DD-PBE0": 1.4, "HISS": 1.5, "HSE06, relaxed": 1.38}], "agreement": {"margin": 0.11, "all methods": {"on_each_member's_sign": {"agree": 3, "disagree": 0}, "on_each_pair's_order": {"agree": 0, "disagree": 0, "too_close_to_tell": 3}}, "HSE06 against r²SCAN": {"on_each_member's_sign": {"agree": 3, "disagree": 0}, "on_each_pair's_order": {"agree": 0, "disagree": 0, "too_close_to_tell": 3}, "mean_difference": 0.0167, "mean_absolute_difference_as_percent_of_the_mean_size": 1.3, "mean_absolute_difference_in_changes_between_members_as_percent_of_their_mean_size": null}, "DD-PBE0 against r²SCAN": {"on_each_member's_sign": {"agree": 3, "disagree": 0}, "on_each_pair's_order": {"agree": 0, "disagree": 0, "too_close_to_tell": 3}, "mean_difference": 0.0233, "mean_absolute_difference_as_percent_of_the_mean_size": 1.8, "mean_absolute_difference_in_changes_between_members_as_percent_of_their_mean_size": null}, "HISS against r²SCAN": {"on_each_member's_sign": {"agree": 3, "disagree": 0}, "on_each_pair's_order": {"agree": 0, "disagree": 0, "too_close_to_tell": 3}, "mean_difference": 0.11, "mean_absolute_difference_as_percent_of_the_mean_size": 8.3, "mean_absolute_difference_in_changes_between_members_as_percent_of_their_mean_size": null}, "HSE06, relaxed against r²SCAN": {"on_each_member's_sign": {"agree": 3, "disagree": 0}, "on_each_pair's_order": {"agree": 0, "disagree": 0, "too_close_to_tell": 3}, "mean_difference": 0.0167, "mean_absolute_difference_as_percent_of_the_mean_size": 1.3, "mean_absolute_difference_in_changes_between_members_as_percent_of_their_mean_size": null}}}, {"quantity": "the mean over cells of the formation energy at charge +1 at the top of the lowest way of hops across a cell, with the Fermi level at the conduction edge, in eV", "methods_and_checks": ["Plane-wave PAW DFT, in periodic amorphous cells of 52 to 72 metal atoms that a learned potential quenched and r²SCAN relaxed. r²SCAN found the structures, and the hybrids are single points there. DD-PBE0 has 1/ε∞ of exact exchange, and HISS is a double range-separated hybrid. \"HSE06, relaxed\" is no single point, but has each structure converged again in HSE06. The hybrids ran only at each cell's weightiest sites and saddles, of which there are mostly 10 to 25. The film wasn't annealed about the proton. At −1, H may be H⁻ on metal, or a hydroxyl beside two electrons that metals trap, which in In–Ga–Zn oxides is usually the lower. The methods share their cells, so they can agree on a difference that is only the cells' scatter, and the margin is only about one standard error of a difference. A formation energy has the Fermi level at the same method's conduction edge, with the atoms at rest, counts O from ½O₂ and H from ½H₂, and has Kumagai and Oba's correction for a charge's images, as the mean over the cell's converged structures at that charge. The level is the Fermi level at which the lowest forms that were found at the two charges tie, wherever they lie in the cell. It's counted from that edge, so one in the gap is negative. Nothing that this method gives for defects in this film has been checked against measurements. Against six measured amorphous oxides with Sn or Mg, HSE06's gaps were on average 31% too narrow, and HISS's and DD-PBE0's 12 and 15% off (root mean squares). What follows is of the same method in oxides of In, Ga and Zn alone. For H⁺ in crystalline In₂O₃, HSE06's diffusivity at 450 °C was 6 times the measured one, within our bar of 30 times, but its activation energy was 44% (0.21 eV) too high, which misses our bar of 25%. In amorphous InGaZnO₄, HSE06's diffusivity (a geometric mean of eight cells) was off from four measured ones by a factor of 12 (from the logarithms' root mean square), within the bar of 30, being about 12 times too low at 100 °C and 19 times too high at 400. Its activation energy was 54% (0.44 eV) over the slope through those four, which misses the bar of 25%, and the other methods' were 46 to 68% over. The search was widened after the first comparison, in which HSE06 had a factor of 14 and 61%. The four are from one study, by way of a later paper's figure, of films rich in H whose ratio we took to be 1:1:1, and don't lie on one line: deuterium's slope up to 200 °C is 0.89 eV, and H's from 300 °C is 1.29. In crystalline ZnO, where we set no bar as measured slopes disagree, HSE06's diffusivity at 300 °C was about 85 times two measured ones, which traps may lower. Models of films' anneals and transistors' drift that were built on like calculations have missed their tests against measurements."], "members": [{"member": "In₂O₃, in cells of 150 atoms, cooled at 30 K/ps", "note": "6 cells have it, and the standard error is about 0.03.", "r²SCAN": -0.46, "HSE06": -0.38, "DD-PBE0": -0.12, "HISS": -0.03, "HSE06, relaxed": -0.34}, {"member": "In:Si = 14:1, in cells of 152 atoms, cooled at 30 K/ps", "note": "6 cells have it, and the standard error is about 0.03.", "r²SCAN": -0.36, "HSE06": -0.25, "DD-PBE0": 0.06, "HISS": 0.14, "HSE06, relaxed": -0.21}, {"member": "In:Si = 5:1, in cells of 155 atoms, cooled at 30 K/ps", "note": "6 cells have it, and the standard error is about 0.05.", "r²SCAN": -0.08, "HSE06": 0.04, "DD-PBE0": 0.43, "HISS": 0.44, "HSE06, relaxed": 0.07}], "agreement": {"margin": 0.08, "all methods": {"on_each_member's_sign": {"agree": 0, "disagree": 1, "too_close_to_tell": 2}, "on_each_pair's_order": {"agree": 3, "disagree": 0}}, "HSE06 against r²SCAN": {"on_each_member's_sign": {"agree": 2, "disagree": 0, "too_close_to_tell": 1}, "on_each_pair's_order": {"agree": 3, "disagree": 0}, "mean_difference": 0.103, "mean_absolute_difference_as_percent_of_the_mean_size": 34.4, "mean_absolute_difference_in_changes_between_members_as_percent_of_their_mean_size": 10.5}, "DD-PBE0 against r²SCAN": {"on_each_member's_sign": {"agree": 1, "disagree": 0, "too_close_to_tell": 2}, "on_each_pair's_order": {"agree": 3, "disagree": 0}, "mean_difference": 0.423, "mean_absolute_difference_as_percent_of_the_mean_size": 141.1, "mean_absolute_difference_in_changes_between_members_as_percent_of_their_mean_size": 44.7}, "HISS against r²SCAN": {"on_each_member's_sign": {"agree": 0, "disagree": 1, "too_close_to_tell": 2}, "on_each_pair's_order": {"agree": 3, "disagree": 0}, "mean_difference": 0.483, "mean_absolute_difference_as_percent_of_the_mean_size": 161.1, "mean_absolute_difference_in_changes_between_members_as_percent_of_their_mean_size": 23.7}, "HSE06, relaxed against r²SCAN": {"on_each_member's_sign": {"agree": 2, "disagree": 0, "too_close_to_tell": 1}, "on_each_pair's_order": {"agree": 3, "disagree": 0}, "mean_difference": 0.14, "mean_absolute_difference_as_percent_of_the_mean_size": 46.7, "mean_absolute_difference_in_changes_between_members_as_percent_of_their_mean_size": 7.9}}}, {"quantity": "the mean over cells of log10 of D, in cm²/s, at 300 °C", "methods_and_checks": ["Plane-wave PAW DFT, in periodic amorphous cells of 52 to 72 metal atoms that a learned potential quenched and r²SCAN relaxed. r²SCAN found the structures, and the hybrids are single points there. DD-PBE0 has 1/ε∞ of exact exchange, and HISS is a double range-separated hybrid. \"HSE06, relaxed\" is no single point, but has each structure converged again in HSE06. The hybrids ran only at each cell's weightiest sites and saddles, of which there are mostly 10 to 25. The film wasn't annealed about the proton. At −1, H may be H⁻ on metal, or a hydroxyl beside two electrons that metals trap, which in In–Ga–Zn oxides is usually the lower. The methods share their cells, so they can agree on a difference that is only the cells' scatter, and the margin is only about one standard error of a difference. D is the diffusivity of one defect of charge +1 on a cell's network of hops, and the barrier is that of the lowest way across it. D at the edge is for the Fermi level at the conduction edge, if the proton freely becomes the cell's lowest hydride or, where that was searched, its lowest hydroxyl beside two trapped electrons, which are assumed not to move. It counts H's own three modes in each. A hydride can in fact hop, which may raise it by several decades where the (+1/−1) level is in the gap, while a lower form at −1 would lower it. Nothing that this method gives for defects in this film has been checked against measurements. Against six measured amorphous oxides with Sn or Mg, HSE06's gaps were on average 31% too narrow, and HISS's and DD-PBE0's 12 and 15% off (root mean squares). What follows is of the same method in oxides of In, Ga and Zn alone. For H⁺ in crystalline In₂O₃, HSE06's diffusivity at 450 °C was 6 times the measured one, within our bar of 30 times, but its activation energy was 44% (0.21 eV) too high, which misses our bar of 25%. In amorphous InGaZnO₄, HSE06's diffusivity (a geometric mean of eight cells) was off from four measured ones by a factor of 12 (from the logarithms' root mean square), within the bar of 30, being about 12 times too low at 100 °C and 19 times too high at 400. Its activation energy was 54% (0.44 eV) over the slope through those four, which misses the bar of 25%, and the other methods' were 46 to 68% over. The search was widened after the first comparison, in which HSE06 had a factor of 14 and 61%. The four are from one study, by way of a later paper's figure, of films rich in H whose ratio we took to be 1:1:1, and don't lie on one line: deuterium's slope up to 200 °C is 0.89 eV, and H's from 300 °C is 1.29. In crystalline ZnO, where we set no bar as measured slopes disagree, HSE06's diffusivity at 300 °C was about 85 times two measured ones, which traps may lower. Models of films' anneals and transistors' drift that were built on like calculations have missed their tests against measurements."], "members": [{"member": "In₂O₃, in cells of 150 atoms, cooled at 30 K/ps", "note": "6 cells have it, and the standard error is about 0.4.", "r²SCAN": -12.6, "HSE06": -12.5, "DD-PBE0": -12.5, "HISS": -12.9, "HSE06, relaxed": -12.3}, {"member": "In:Si = 14:1, in cells of 152 atoms, cooled at 30 K/ps", "note": "6 cells have it, and the standard error is about 0.4.", "r²SCAN": -12.4, "HSE06": -12.1, "DD-PBE0": -12.2, "HISS": -12.7, "HSE06, relaxed": -12.1}, {"member": "In:Si = 5:1, in cells of 155 atoms, cooled at 30 K/ps", "note": "6 cells have it, and the standard error is about 0.6.", "r²SCAN": -12.9, "HSE06": -13.0, "DD-PBE0": -13.0, "HISS": -13.7, "HSE06, relaxed": -13.0}], "agreement": {"margin": 0.83, "all methods": {"on_each_member's_sign": {"agree": 3, "disagree": 0}, "on_each_pair's_order": {"agree": 0, "disagree": 0, "too_close_to_tell": 3}}, "HSE06 against r²SCAN": {"on_each_member's_sign": {"agree": 3, "disagree": 0}, "on_each_pair's_order": {"agree": 0, "disagree": 0, "too_close_to_tell": 3}, "mean_difference": 0.1, "mean_absolute_difference_as_percent_of_the_mean_size": 1.3, "mean_absolute_difference_in_changes_between_members_as_percent_of_their_mean_size": null}, "DD-PBE0 against r²SCAN": {"on_each_member's_sign": {"agree": 3, "disagree": 0}, "on_each_pair's_order": {"agree": 0, "disagree": 0, "too_close_to_tell": 3}, "mean_difference": 0.0667, "mean_absolute_difference_as_percent_of_the_mean_size": 1.1, "mean_absolute_difference_in_changes_between_members_as_percent_of_their_mean_size": null}, "HISS against r²SCAN": {"on_each_member's_sign": {"agree": 3, "disagree": 0}, "on_each_pair's_order": {"agree": 0, "disagree": 0, "too_close_to_tell": 3}, "mean_difference": -0.467, "mean_absolute_difference_as_percent_of_the_mean_size": 3.7, "mean_absolute_difference_in_changes_between_members_as_percent_of_their_mean_size": null}, "HSE06, relaxed against r²SCAN": {"on_each_member's_sign": {"agree": 3, "disagree": 0}, "on_each_pair's_order": {"agree": 0, "disagree": 0, "too_close_to_tell": 3}, "mean_difference": 0.167, "mean_absolute_difference_as_percent_of_the_mean_size": 1.8, "mean_absolute_difference_in_changes_between_members_as_percent_of_their_mean_size": null}}}, {"quantity": "the mean over cells of log10 of D at the edge, in cm²/s, at 300 °C", "methods_and_checks": ["Plane-wave PAW DFT, in periodic amorphous cells of 52 to 72 metal atoms that a learned potential quenched and r²SCAN relaxed. r²SCAN found the structures, and the hybrids are single points there. DD-PBE0 has 1/ε∞ of exact exchange, and HISS is a double range-separated hybrid. \"HSE06, relaxed\" is no single point, but has each structure converged again in HSE06. The hybrids ran only at each cell's weightiest sites and saddles, of which there are mostly 10 to 25. The film wasn't annealed about the proton. At −1, H may be H⁻ on metal, or a hydroxyl beside two electrons that metals trap, which in In–Ga–Zn oxides is usually the lower. The methods share their cells, so they can agree on a difference that is only the cells' scatter, and the margin is only about one standard error of a difference. D is the diffusivity of one defect of charge +1 on a cell's network of hops, and the barrier is that of the lowest way across it. D at the edge is for the Fermi level at the conduction edge, if the proton freely becomes the cell's lowest hydride or, where that was searched, its lowest hydroxyl beside two trapped electrons, which are assumed not to move. It counts H's own three modes in each. A hydride can in fact hop, which may raise it by several decades where the (+1/−1) level is in the gap, while a lower form at −1 would lower it. Nothing that this method gives for defects in this film has been checked against measurements. Against six measured amorphous oxides with Sn or Mg, HSE06's gaps were on average 31% too narrow, and HISS's and DD-PBE0's 12 and 15% off (root mean squares). What follows is of the same method in oxides of In, Ga and Zn alone. For H⁺ in crystalline In₂O₃, HSE06's diffusivity at 450 °C was 6 times the measured one, within our bar of 30 times, but its activation energy was 44% (0.21 eV) too high, which misses our bar of 25%. In amorphous InGaZnO₄, HSE06's diffusivity (a geometric mean of eight cells) was off from four measured ones by a factor of 12 (from the logarithms' root mean square), within the bar of 30, being about 12 times too low at 100 °C and 19 times too high at 400. Its activation energy was 54% (0.44 eV) over the slope through those four, which misses the bar of 25%, and the other methods' were 46 to 68% over. The search was widened after the first comparison, in which HSE06 had a factor of 14 and 61%. The four are from one study, by way of a later paper's figure, of films rich in H whose ratio we took to be 1:1:1, and don't lie on one line: deuterium's slope up to 200 °C is 0.89 eV, and H's from 300 °C is 1.29. In crystalline ZnO, where we set no bar as measured slopes disagree, HSE06's diffusivity at 300 °C was about 85 times two measured ones, which traps may lower. Models of films' anneals and transistors' drift that were built on like calculations have missed their tests against measurements."], "members": [{"member": "In₂O₃, in cells of 150 atoms, cooled at 30 K/ps", "note": "6 cells have it, and the standard error is about 0.4.", "r²SCAN": -12.6, "HSE06": -12.5, "DD-PBE0": -12.5, "HISS": -12.9, "HSE06, relaxed": -12.3}, {"member": "In:Si = 14:1, in cells of 152 atoms, cooled at 30 K/ps", "note": "6 cells have it, and the standard error is about 0.4.", "r²SCAN": -12.4, "HSE06": -12.1, "DD-PBE0": -12.2, "HISS": -12.7, "HSE06, relaxed": -12.1}, {"member": "In:Si = 5:1, in cells of 155 atoms, cooled at 30 K/ps", "note": "6 cells have it, and the standard error is about 0.6.", "r²SCAN": -12.9, "HSE06": -13.0, "DD-PBE0": -13.0, "HISS": -13.7, "HSE06, relaxed": -13.0}], "agreement": {"margin": 0.83, "all methods": {"on_each_member's_sign": {"agree": 3, "disagree": 0}, "on_each_pair's_order": {"agree": 0, "disagree": 0, "too_close_to_tell": 3}}, "HSE06 against r²SCAN": {"on_each_member's_sign": {"agree": 3, "disagree": 0}, "on_each_pair's_order": {"agree": 0, "disagree": 0, "too_close_to_tell": 3}, "mean_difference": 0.1, "mean_absolute_difference_as_percent_of_the_mean_size": 1.3, "mean_absolute_difference_in_changes_between_members_as_percent_of_their_mean_size": null}, "DD-PBE0 against r²SCAN": {"on_each_member's_sign": {"agree": 3, "disagree": 0}, "on_each_pair's_order": {"agree": 0, "disagree": 0, "too_close_to_tell": 3}, "mean_difference": 0.0667, "mean_absolute_difference_as_percent_of_the_mean_size": 1.1, "mean_absolute_difference_in_changes_between_members_as_percent_of_their_mean_size": null}, "HISS against r²SCAN": {"on_each_member's_sign": {"agree": 3, "disagree": 0}, "on_each_pair's_order": {"agree": 0, "disagree": 0, "too_close_to_tell": 3}, "mean_difference": -0.467, "mean_absolute_difference_as_percent_of_the_mean_size": 3.7, "mean_absolute_difference_in_changes_between_members_as_percent_of_their_mean_size": null}, "HSE06, relaxed against r²SCAN": {"on_each_member's_sign": {"agree": 3, "disagree": 0}, "on_each_pair's_order": {"agree": 0, "disagree": 0, "too_close_to_tell": 3}, "mean_difference": 0.167, "mean_absolute_difference_as_percent_of_the_mean_size": 1.8, "mean_absolute_difference_in_changes_between_members_as_percent_of_their_mean_size": null}}}]}